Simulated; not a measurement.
{"formula": "Fe4Zn3", "space_group": "I4/mmm", "property": "altermagnetism and spin splitting", "method": {"name": "r²SCAN", "program": "dft", "known_error": "Its classing of a given order agreed with a second analysis for all 137 antiferromagnets in our tests, so it is as sure as the calculated order and structure."}, "notes": ["These values belong to the calculated collinear order, which may well not be the real one, and another order would have others.", "In the calculated order, spins are parallel out to 4.86 Å, and opposed in all of the Fe1–Fe1 pairs at 5.03 Å and in none of the Fe2–Fe2 pairs at 5.17 Å. An element's sites are numbered as they come in the structure. The real crystal's pattern can be another.", "The remaining notes are on the crystal's structure and ground state.", "r²SCAN puts the magnetic metals Cr, Fe and Co too low in energy beside many of their compounds, so one that has been made can seem unstable, most of all where that element is among its competing phases.", "r²SCAN can give a metal moments that are too large, or that the real one lacks, and can choose the wrong order."], "structure": {"cell": {"a": 2.979, "c": 19.939}, "sites": [["Fe", "4e", 0, 0, 0.1356], ["Fe", "4e", 0, 0, 0.4248], ["Zn", "2a", 0, 0, 0], ["Zn", "4e", 0, 0, 0.2893]], "relaxed_in": "r²SCAN", "starting_structure": "a calculated one from the Alexandria database"}, "values": {"is_altermagnet": false, "largest_spin_moment_within_a_sphere_μB": 2.77}, "ground_state": {"method": "r²SCAN", "program": "dft", "energy_above_hull_meV_per_atom": 58, "magnetic_order": "antiferromagnetic"}, "notes_on_the_results": {"notes": ["It isn't an altermagnet, since a translation takes one spin's atoms to the other's, which makes the two spins' bands the same at every k-point. None of the orders that were searched is one."]}}